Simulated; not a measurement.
{"series": "Core levels of the products of the adsorption of Cl2 on TiN(111)", "what_changes": "how the surface is ended", "about": "These values are gathered from the members' own records, and the series may have further members that aren't given here. A pair of members is compared in the methods that have both. The methods disagree on it if two put it in opposite orders, each by more than any stated margin, and it's otherwise too close to tell if one is within that margin. Signs are counted likewise. A percentage is null where the mean size is within the margin. Agreement between methods doesn't show that they're right.", "quantities": [{"quantity": "Cl 2p3/2 binding energy from the Fermi level, in eV", "methods_and_checks": ["Plane-wave PAW DFT in VASP 6.6.1, as the difference of total energies with and without a core hole, corrected on a surface for the hole's periodic images. Each functional takes the same structure, which r²SCAN+rVV10 in our DFT code relaxed, mostly from a learned potential's proposal. Each element's binding energies are tied to one measured line, so the functionals' agreement on their size shows little, and it's their changes between members that test them. The runs have a frozen core, and on our test molecules r²SCAN's 2p shifts of Al, Si, P and S were on average 6 to 7% larger than all-electron PySCF's, by up to 0.6 eV, and some metals' were off by as large a share or more. A small shift whose initial- and final-state parts nearly cancel can be off by a larger one. A member with unlike atoms of an element gives the sort that its note names. Unless the quantity names an element, that atom can be of another element from one member to the next, as the one that binds comes first. Outside metals each face has its own zero, its vacuum level, so a change of binding energy between faces includes that of their potentials, and spectra wouldn't show it as it stands. Members can differ in their site and coverage, and their own records have the known errors."], "members": [{"member": "TiN(111), with a full layer of NH in the places of the next N", "note": "2p3/2 of Cl, bonded to Ti of the surface; its sort is unchecked against measurements", "r²SCAN": 198.05, "RPBE": 198.0, "PBEsol": 198.05}, {"member": "TiN(111), with a full layer of O in the places of the next N, and H on one O in three", "note": "2p3/2 of Cl, bonded to Ti of the surface; its sort is unchecked against measurements", "r²SCAN": 198.55, "RPBE": 198.52, "PBEsol": 198.53}], "agreement": {"margin": 0.1, "all methods": {"on_each_member's_sign": {"agree": 2, "disagree": 0}, "on_each_pair's_order": {"agree": 1, "disagree": 0}}, "RPBE against r²SCAN": {"on_each_member's_sign": {"agree": 2, "disagree": 0}, "on_each_pair's_order": {"agree": 1, "disagree": 0}, "mean_difference": -0.04, "mean_absolute_difference_as_percent_of_the_mean_size": 0.0, "mean_absolute_difference_in_changes_between_members_as_percent_of_their_mean_size": 4.0}, "PBEsol against r²SCAN": {"on_each_member's_sign": {"agree": 2, "disagree": 0}, "on_each_pair's_order": {"agree": 1, "disagree": 0}, "mean_difference": -0.01, "mean_absolute_difference_as_percent_of_the_mean_size": 0.0, "mean_absolute_difference_in_changes_between_members_as_percent_of_their_mean_size": 4.0}}}, {"quantity": "shift from free Cl2's Cl bonded to Cl, in eV", "methods_and_checks": ["Plane-wave PAW DFT in VASP 6.6.1, as the difference of total energies with and without a core hole, corrected on a surface for the hole's periodic images. Each functional takes the same structure, which r²SCAN+rVV10 in our DFT code relaxed, mostly from a learned potential's proposal. Each element's binding energies are tied to one measured line, so the functionals' agreement on their size shows little, and it's their changes between members that test them. The runs have a frozen core, and on our test molecules r²SCAN's 2p shifts of Al, Si, P and S were on average 6 to 7% larger than all-electron PySCF's, by up to 0.6 eV, and some metals' were off by as large a share or more. A small shift whose initial- and final-state parts nearly cancel can be off by a larger one. A member with unlike atoms of an element gives the sort that its note names. Unless the quantity names an element, that atom can be of another element from one member to the next, as the one that binds comes first. Outside metals each face has its own zero, its vacuum level, so a change of binding energy between faces includes that of their potentials, and spectra wouldn't show it as it stands. Members can differ in their site and coverage, and their own records have the known errors."], "members": [{"member": "TiN(111), with a full layer of NH in the places of the next N", "note": "2p3/2 of Cl, bonded to Ti of the surface; counted from free Cl2's Cl bonded to Cl; its sort is unchecked against measurements", "r²SCAN": -7.44, "RPBE": -7.45, "PBEsol": -7.31}, {"member": "TiN(111), with a full layer of O in the places of the next N, and H on one O in three", "note": "2p3/2 of Cl, bonded to Ti of the surface; counted from free Cl2's Cl bonded to Cl; its sort is unchecked against measurements", "r²SCAN": -5.89, "RPBE": -5.96, "PBEsol": -5.82}], "agreement": {"margin": 0.1, "all methods": {"on_each_member's_sign": {"agree": 2, "disagree": 0}, "on_each_pair's_order": {"agree": 1, "disagree": 0}}, "RPBE against r²SCAN": {"on_each_member's_sign": {"agree": 2, "disagree": 0}, "on_each_pair's_order": {"agree": 1, "disagree": 0}, "mean_difference": -0.04, "mean_absolute_difference_as_percent_of_the_mean_size": 0.6, "mean_absolute_difference_in_changes_between_members_as_percent_of_their_mean_size": 3.9}, "PBEsol against r²SCAN": {"on_each_member's_sign": {"agree": 2, "disagree": 0}, "on_each_pair's_order": {"agree": 1, "disagree": 0}, "mean_difference": 0.1, "mean_absolute_difference_as_percent_of_the_mean_size": 1.5, "mean_absolute_difference_in_changes_between_members_as_percent_of_their_mean_size": 3.9}}}, {"quantity": "shift from the substrate's own line, of a surface atom that the species has changed, in eV", "methods_and_checks": ["Plane-wave PAW DFT in VASP 6.6.1, as the difference of total energies with and without a core hole, corrected on a surface for the hole's periodic images. Each functional takes the same structure, which r²SCAN+rVV10 in our DFT code relaxed, mostly from a learned potential's proposal. Each element's binding energies are tied to one measured line, so the functionals' agreement on their size shows little, and it's their changes between members that test them. The runs have a frozen core, and on our test molecules r²SCAN's 2p shifts of Al, Si, P and S were on average 6 to 7% larger than all-electron PySCF's, by up to 0.6 eV, and some metals' were off by as large a share or more. A small shift whose initial- and final-state parts nearly cancel can be off by a larger one. A member with unlike atoms of an element gives the sort that its note names. Unless the quantity names an element, that atom can be of another element from one member to the next, as the one that binds comes first. Outside metals each face has its own zero, its vacuum level, so a change of binding energy between faces includes that of their potentials, and spectra wouldn't show it as it stands. Members can differ in their site and coverage, and their own records have the known errors."], "members": [{"member": "TiN(111), with a full layer of NH in the places of the next N", "note": "2p3/2 of surface Ti bonded to 3 N, and to 2 Cl of the species; its sort is unchecked against measurements", "r²SCAN": 1.16, "RPBE": 0.98, "PBEsol": 0.91}, {"member": "TiN(111), with a full layer of O in the places of the next N, and H on one O in three", "note": "2p3/2 of surface Ti bonded to 3 O, and to 2 Cl of the species; its sort is unchecked against measurements", "r²SCAN": 1.34, "RPBE": 1.17, "PBEsol": 1.14}], "agreement": {"margin": 0.1, "all methods": {"on_each_member's_sign": {"agree": 2, "disagree": 0}, "on_each_pair's_order": {"agree": 1, "disagree": 0}}, "RPBE against r²SCAN": {"on_each_member's_sign": {"agree": 2, "disagree": 0}, "on_each_pair's_order": {"agree": 1, "disagree": 0}, "mean_difference": -0.175, "mean_absolute_difference_as_percent_of_the_mean_size": 14.0, "mean_absolute_difference_in_changes_between_members_as_percent_of_their_mean_size": 5.6}, "PBEsol against r²SCAN": {"on_each_member's_sign": {"agree": 2, "disagree": 0}, "on_each_pair's_order": {"agree": 1, "disagree": 0}, "mean_difference": -0.225, "mean_absolute_difference_as_percent_of_the_mean_size": 18.0, "mean_absolute_difference_in_changes_between_members_as_percent_of_their_mean_size": 27.8}}}]}